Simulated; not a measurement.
{"material": "Y(0001) on SnO₂(100) (rutile structure)", "family": "metal films on ceramics with which they would react", "design": {"metal": "Y(0001)", "substrate": "SnO2(100)"}, "interface": "Y(0001) on SnO₂(100) (rutile structure)", "metal_structure": "hcp", "model": "A clean film on a clean face, at 0 K. It is strained to a common cell with at least six of its atoms to a layer, and never to a smaller one or a multiple of that, even where the two lattices match, so it usually meets the face at many different sites. The work of adhesion is the work to part them, or twice the metal's surface energy if that is less. The contact angle follows from it by the Young–Dupré equation.", "method": "r²SCAN+rVV10 with PAW at 450 eV, in the DFT code. The learned potential PET-MAD searched for the face's reconstruction and the film's placing, and DFT relaxed the lowest that it found, with the ceramic's lower half held and the film's outer layers rigid. There is no dipole correction. Each material's crystal and surface energy, and an insulator's band edges, were calculated once beforehand, and aren't among this design's timed runs.", "check_against_measurements": {"summary": "This method failed its check. On 45 pairs that would react, changes in the work of adhesion were 1.3 J/m² from those of liquid drops, mostly read at second hand, where 0.45 was allowed and predicting none gives 0.94. Under half of the large changes had the right sign. The drops' works were divided by 0.78, for temperature. A real drop lies on the products of its reaction, while this film lies on the unreacted crystal. The angle was not scored, and the height and any barrier are unchecked.", "properties": {}}, "warnings": ["A barrier below about 1 eV may be no barrier at all, since r²SCAN's Fermi level stops near its own conduction edge, which lies up to 0.8 eV below HSE06's."], "caution": "Some of these results are doubtful; see the notes after them.", "work_of_adhesion_J_per_m2": 2.42, "work_to_part_J_per_m2": 6.03, "work_to_part_before_sides_relax_J_per_m2": 13.16, "work_to_part_by_PET_MAD_J_per_m2": 5.72, "given_back_as_sides_relax_J_per_m2": {"film": 0.13, "ceramic": 7.01}, "contact_angle_degrees": 0, "metal_surface_energy_J_per_m2": 1.21, "ceramic_surface_energy_mean_of_both_faces_J_per_m2": 1.69, "first_layer_above_highest_ceramic_atom_angstrom": -0.8, "first_layer_to_nearest_ceramic_atom": {"Y–O": {"least_angstrom": 2.15, "mean_angstrom": 2.18, "film_atoms": 8, "film_atoms_near_the_least": 8, "near_means_within_angstrom": 0.35}, "Y–Sn": {"least_angstrom": 3.1, "mean_angstrom": 3.27, "film_atoms": 8, "film_atoms_near_the_least": 7, "near_means_within_angstrom": 0.35}}, "in_the_top_angstrom_of_a_cell_of_the_bare_face": "1 O", "area_angstrom2": 91.0, "film_principal_strains": [0.007, -0.0292], "angle_as_laid_between_film_shortest_in_plane_bond_and_face_shortest_repeat_degrees": 29.1, "k_mesh": [4, 2, 1], "electron_barrier_with_HSE06_edges_eV": -0.8, "ceramic_HSE06_gap_on_its_mesh_eV": 2.92, "barrier_range_over_the_middle_atoms_eV": 0.86, "barrier_definition": "The bulk's HSE06 conduction edge, lined up on the electrostatic potential at the slab's middle atoms, less the slab's r²SCAN+rVV10 Fermi level. The range is the span of those atoms' line-ups. That span is between single sites of a thin, relaxed slab, and isn't the mean's error. In 173 test designs the innermost atoms alone moved the mean by at most about 0.25 eV.", "bulk_HSE06_and_r2SCAN_edges_seconds_on_16_CPUs": 33, "structure_relaxed_by_PET_MAD": {"cell_angstrom": [[0.0, 6.395, 0.0], [-14.238, 0.0, 0.0], [0.0, 0.0, 30.51]], "elements": ["O", "O", "O", "O", "O", "O", "Sn", "Sn", "Sn", "Sn", "Sn", "Sn", "O", "O", "O", "O", "O", "O", "O", "O", "O", "O", "O", "O", "Sn", "Sn", "Sn", "Sn", "Sn", "Sn", "O", "O", "O", "O", "O", "O", "O", "O", "O", "O", "O", "O", "Sn", "Sn", "Sn", "Sn", "Sn", "Sn", "O", "O", "O", "O", "O", "O", "O", "O", "O", "O", "O", "O", "Sn", "Sn", "Sn", "Sn", "Sn", "Sn", "O", "O", "O", "O", "O", "O", "Y", "Y", "Y", "Y", "Y", "Y", "Y", "Y", "Y", "Y", "Y", "Y", "Y", "Y", "Y", "Y", "Y", "Y", "Y", "Y", "Y", "Y", "Y", "Y", "Y", "Y", "Y", "Y", "Y", "Y", "Y", "Y"], "positions_angstrom": [[-4.074, 1.599, 5.5], [-8.82, 1.599, 5.5], [-13.566, 1.599, 5.5], [-4.074, 4.796, 5.5], [-8.82, 4.796, 5.5], [-13.566, 4.796, 5.5], [-14.175, 0.0, 6.531], [-4.683, 0.0, 6.531], [-9.429, 0.0, 6.531], [-14.175, 3.198, 6.531], [-4.683, 3.198, 6.531], [-9.429, 3.198, 6.531], [-1.045, 1.599, 7.392], [-5.791, 1.599, 7.392], [-10.537, 1.599, 7.392], [-1.045, 4.796, 7.392], [-5.791, 4.796, 7.392], [-10.537, 4.796, 7.392], [-3.343, 0.0, 8.046], [-8.089, 0.0, 8.046], [-12.835, 0.0, 8.046], [-3.343, 3.198, 8.046], [-8.089, 3.198, 8.046], [-12.835, 3.198, 8.046], [-2.374, 1.599, 8.936], [-7.12, 1.599, 8.936], [-11.866, 1.599, 8.936], [-2.374, 4.796, 8.936], [-7.12, 4.796, 8.936], [-11.866, 4.796, 8.936], [-1.451, 0.0, 9.857], [-6.197, 0.0, 9.857], [-10.943, 0.0, 9.857], [-1.451, 3.197, 9.857], [-6.197, 3.197, 9.857], [-10.943, 3.197, 9.857], [-3.784, 1.627, 10.457], [-8.517, 1.548, 10.513], [-13.288, 1.605, 10.459], [-3.799, 4.798, 10.445], [-8.514, 4.81, 10.516], [-13.293, 4.801, 10.447], [-0.015, -0.001, 11.294], [-4.744, 0.02, 11.286], [-9.555, -0.019, 11.369], [-0.016, 3.211, 11.287], [-4.767, 3.216, 11.307], [-9.463, 3.168, 11.336], [-0.958, 1.61, 12.231], [-5.7, 1.605, 12.246], [-10.529, 1.622, 12.246], [-0.982, 4.801, 12.244], [-5.714, 4.845, 12.228], [-10.568, 4.72, 12.176], [-3.334, -0.005, 12.813], [-8.587, -0.143, 13.224], [-12.886, -0.003, 12.864], [-3.409, 3.234, 12.919], [-8.058, 3.175, 12.925], [-12.997, 3.223, 12.95], [-2.355, 1.593, 13.67], [-6.749, 1.77, 14.006], [-11.928, 1.622, 13.758], [-2.318, 4.834, 13.8], [-7.077, 4.86, 13.725], [-11.848, 4.802, 13.723], [-0.206, 7.563, 16.923], [-3.932, 7.518, 16.968], [-10.816, 7.241, 16.968], [1.43, 4.085, 16.996], [-5.534, 4.331, 16.978], [-9.342, 4.473, 16.782], [-5.707, 6.416, 16.33], [-3.972, 9.523, 16.088], [-9.279, 6.341, 15.472], [-7.448, 9.756, 16.478], [-12.732, 6.262, 16.517], [-10.946, 9.434, 16.46], [-16.312, 6.485, 16.466], [-14.514, 9.535, 16.029], [-7.419, 7.595, 19.394], [-5.605, 10.752, 19.239], [-10.872, 7.471, 19.236], [-9.185, 10.802, 19.163], [-14.519, 7.506, 19.245], [-12.806, 10.64, 19.278], [-3.885, 7.559, 19.239], [-16.289, 10.726, 19.362], [-5.618, 6.453, 22.168], [-3.838, 9.651, 22.168], [-9.177, 6.453, 22.168], [-7.397, 9.651, 22.168], [-12.737, 6.453, 22.168], [-10.957, 9.651, 22.168], [-16.296, 6.453, 22.168], [-14.516, 9.651, 22.168], [-7.398, 7.519, 25.01], [-5.618, 10.717, 25.01], [-10.957, 7.519, 25.01], [-9.177, 10.717, 25.01], [-14.516, 7.519, 25.01], [-12.737, 10.717, 25.01], [-3.838, 7.519, 25.01], [-16.296, 10.717, 25.01]]}, "structure_relaxed_by_DFT": {"cell_angstrom": [[0.0, 6.395, 0.0], [-14.238, 0.0, 0.0], [0.0, 0.0, 30.51]], "elements": ["O", "O", "O", "O", "O", "O", "Sn", "Sn", "Sn", "Sn", "Sn", "Sn", "O", "O", "O", "O", "O", "O", "O", "O", "O", "O", "O", "O", "Sn", "Sn", "Sn", "Sn", "Sn", "Sn", "O", "O", "O", "O", "O", "O", "O", "O", "O", "O", "O", "O", "Sn", "Sn", "Sn", "Sn", "Sn", "Sn", "O", "O", "O", "O", "O", "O", "O", "O", "O", "O", "O", "O", "Sn", "Sn", "Sn", "Sn", "Sn", "Sn", "O", "O", "O", "O", "O", "O", "Y", "Y", "Y", "Y", "Y", "Y", "Y", "Y", "Y", "Y", "Y", "Y", "Y", "Y", "Y", "Y", "Y", "Y", "Y", "Y", "Y", "Y", "Y", "Y", "Y", "Y", "Y", "Y", "Y", "Y", "Y", "Y"], "positions_angstrom": [[-4.074, 1.599, 5.5], [-8.82, 1.599, 5.5], [-13.566, 1.599, 5.5], [-4.074, 4.796, 5.5], [-8.82, 4.796, 5.5], [-13.566, 4.796, 5.5], [-14.175, 0.0, 6.531], [-4.683, 0.0, 6.531], [-9.429, 0.0, 6.531], [-14.175, 3.198, 6.531], [-4.683, 3.198, 6.531], [-9.429, 3.198, 6.531], [-1.045, 1.599, 7.392], [-5.791, 1.599, 7.392], [-10.537, 1.599, 7.392], [-1.045, 4.796, 7.392], [-5.791, 4.796, 7.392], [-10.537, 4.796, 7.392], [-3.343, 0.0, 8.046], [-8.089, 0.0, 8.046], [-12.835, 0.0, 8.046], [-3.343, 3.198, 8.046], [-8.089, 3.198, 8.046], [-12.835, 3.198, 8.046], [-2.374, 1.599, 8.936], [-7.12, 1.599, 8.936], [-11.866, 1.599, 8.936], [-2.374, 4.796, 8.936], [-7.12, 4.796, 8.936], [-11.866, 4.796, 8.936], [-1.451, 0.0, 9.857], [-6.197, 0.0, 9.857], [-10.943, 0.0, 9.857], [-1.451, 3.197, 9.857], [-6.197, 3.197, 9.857], [-10.943, 3.197, 9.857], [-3.807, 1.62, 10.418], [-8.542, 1.576, 10.446], [-13.322, 1.593, 10.39], [-3.817, 4.784, 10.413], [-8.545, 4.818, 10.447], [-13.314, 4.799, 10.388], [-0.008, -0.009, 11.296], [-4.735, 0.011, 11.293], [-9.517, -0.0, 11.348], [-0.001, 3.203, 11.279], [-4.76, 3.198, 11.33], [-9.484, 3.194, 11.317], [-0.923, 1.607, 12.242], [-5.72, 1.582, 12.248], [-10.465, 1.613, 12.236], [-0.958, 4.785, 12.23], [-5.703, 4.828, 12.231], [-10.455, 4.776, 12.259], [-3.318, 0.011, 12.778], [-8.302, -0.003, 13.092], [-12.812, -0.007, 12.765], [-3.379, 3.206, 12.902], [-8.045, 3.215, 12.798], [-12.84, 3.192, 12.772], [-2.332, 1.585, 13.701], [-7.075, 1.662, 13.84], [-11.9, 1.596, 13.727], [-2.32, 4.838, 13.808], [-7.042, 4.791, 13.753], [-11.898, 4.779, 13.732], [-0.175, 7.594, 16.978], [-3.901, 7.462, 16.923], [-10.943, 7.164, 17.0], [1.547, 4.032, 17.093], [-5.64, 4.407, 16.988], [-9.424, 4.462, 16.862], [-5.775, 6.481, 16.371], [-3.999, 9.569, 16.29], [-9.332, 6.316, 15.666], [-7.474, 9.678, 16.49], [-12.821, 6.194, 16.45], [-10.938, 9.362, 16.389], [-16.297, 6.405, 16.468], [-14.576, 9.611, 16.248], [-7.417, 7.586, 19.374], [-5.62, 10.724, 19.228], [-10.832, 7.46, 19.2], [-9.214, 10.78, 19.123], [-14.554, 7.45, 19.228], [-12.852, 10.639, 19.281], [-3.933, 7.552, 19.191], [-16.307, 10.673, 19.338], [-5.636, 6.379, 22.205], [-3.856, 9.577, 22.205], [-9.195, 6.379, 22.205], [-7.415, 9.577, 22.205], [-12.755, 6.379, 22.205], [-10.975, 9.577, 22.205], [-16.314, 6.379, 22.205], [-14.534, 9.577, 22.205], [-7.416, 7.445, 25.047], [-5.636, 10.642, 25.047], [-10.975, 7.445, 25.047], [-9.195, 10.642, 25.047], [-14.534, 7.445, 25.047], [-12.755, 10.642, 25.047], [-3.856, 7.445, 25.047], [-16.314, 10.642, 25.047]]}, "work_of_adhesion_is_capped": "The calculated work to part is larger than the metal's own work of cohesion, so the work of adhesion is the latter. The work to part is the interface's, and a margin of under about 0.1 J/m² doesn't settle which would break first.", "notes_on_the_results": {"known_limit": "The size of a negative barrier is unsure. Such a value says only that this method finds no barrier, with r²SCAN+rVV10's Fermi level above even HSE06's bulk conduction edge. Electrons can then enter the ceramic and bend its bands over 1 to 3 nm, so the value depends on the depth at which it's read, which here is the middle of a thin slab. On TiO₂ and titanates, and less so on NaTaO₃ and WO₃, a negative value may come more from the line-up than from bending, as it depends on which atoms place the edge. Which atoms place the edge correctly wasn't established.", "warnings": ["This interface has reacted: the film has pulled 6 O out of place, breaking each one's shortest bond to the ceramic. So these works are not those of an intact interface.", "The ceramic's top, from which the height is taken, is at its highest O, and 2.35 Å above the bare face's. Of the atoms in its outer 1 Å, 6 of 6 O have risen by 2.12 to 2.35 Å and 1 of 3 Sn has risen by 0.13 Å. The rest have kept their heights within 0.1 Å.", "Relaxed from where they part, the two sides would give 7.10 J/m². The work to part is less, since a side lies lower when it's relaxed as it was first made.", "In every placing that PET-MAD tried, some atom left its layer, so this interface is not abrupt.", "By PET-MAD's energies of known phases, these two would react, by 1.73 eV an atom. This is their contact before any new phase has grown."]}, "run_times": ["search of a film's placings with PET-MAD (104 atoms): 219 s on 16 vCPUs (AMD EPYC).", "r²SCAN+rVV10 relaxation of a slab, 7 runs (32 to 104 atoms): 45 to 1,718 s each on 16 vCPUs (AMD EPYC, Intel Xeon).", "r²SCAN+rVV10 levels of a slab (104 atoms): 58 s on 16 vCPUs (AMD EPYC)."]}